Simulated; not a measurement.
{"material": "amorphous BGaO₃ on GaN", "family": "amorphous insulators on GaN and silicon carbide", "design": {"channel": "GaN", "host": "B", "guest": "Ga", "share": 0.5, "nitrogen": 0}, "what": "one cell of amorphous BGaO₃", "formula": "Ga25B25O75", "method": "Quenched from the melt with the learned potential PET-MAD, which also gave the vibrations, and relaxed with its cell in r²SCAN (our DFT code). The gap with vibrations is from one snapshot, so its difference from the gap at rest is noisy. A gap is at Γ. It passes over one filled level for every 20 anions, and up to as many empty ones that are spread over fewer than ten atoms. The optical permittivity is from r²SCAN in VASP.", "check_against_measurements": {"summary": "Barriers for holes were compared with 18 photoemission values from three groups, mostly of simple oxides on GaN. A change of insulator within one group's values was 0.63 eV off, against 1.03 eV for predicting no change, but among the metal oxides alone it was hardly better than predicting no change. Barriers for electrons failed the same check (1.6 eV off, no better than no change), and oxynitrides, the interface's own dipole and the other properties are unchecked.", "properties": {"barrier for holes": {"bar": "missed, with an error in a change of 0.63 eV, where 0.5 was allowed and predicting no change gives 1.03", "least_change_taken_as_resolved": "0.65 eV"}}, "failed": {"barrier for electrons": "an error in a change of 1.63 eV, against a bar of 0.50 and 1.60 for predicting no change"}}, "known_limit": "Against 12 measured cases on GaN and SiC, ten of this method's conduction edges were within about 0.8 eV, as often high as low. MgO's was about 3 eV too low, and that of an oxide of Al and Ti 1.5 eV too high. So a change in the barrier for electrons between insulators was no better than predicting none.", "caveats": ["By our own rule, a cell is partly crystallised if its cations' strongest Bragg peak is over half a perfect crystal's. Glassy ones have 0.15 to 0.4 of it, and some lie between.", "The hybrid's gaps of these glasses can miss those of real films by about 2 eV either way. Silica's is 9.9 eV against a measured 8.9 (Afanas'ev and Stesmans, 2000), and MgO's barriers on GaN are 2.3 eV for holes and 0.1 for electrons, against a measured 1.2 and 2.8 (Supardan and colleagues, 2019)."], "quench_ps": 14.4, "partly_crystallised": false, "density_g_cm3": 3.282, "optical_permittivity_zz": 2.598, "gap_ev": {"r2scan": 3.842, "hse06": 5.063, "dielectric_dependent_pbe0": 7.248, "dielectric_dependent_pbe0_with_vibrations": 6.823}, "cations": {"B": {"anions_around": 3.04, "median_bond_angstrom": 1.371}, "Ga": {"anions_around": 4.4, "median_bond_angstrom": 1.877}}, "largest_force_left_ev_angstrom": 0.012, "structure_from_learned_potential": {"lattice_angstrom": [[11.849, 0.0, 0.0], [0.0, 11.849, 0.0], [0.0, 0.0, 11.849]], "sites_fractional": [["O", 0.9604, 0.284, 0.9151], ["O", 0.6628, 0.8825, 0.6161], ["Ga", 0.7942, 0.4408, 0.0682], ["O", 0.1524, 0.8313, 0.5546], ["Ga", 0.9993, 0.5579, 0.1514], ["O", 0.8938, 0.3296, 0.5196], ["O", 0.5703, 0.0281, 0.5069], ["B", 0.934, 0.6327, 0.4009], ["B", 0.9205, 0.3453, 0.4047], ["O", 0.1676, 0.8631, 0.9669], ["O", 0.0233, 0.3338, 0.3573], ["O", 0.8218, 0.7654, 0.8831], ["Ga", 0.0152, 0.2783, 0.0719], ["B", 0.914, 0.7949, 0.8255], ["O", 0.4547, 0.1667, 0.8963], ["B", 0.6282, 0.9899, 0.5981], ["O", 0.1628, 0.5789, 0.8631], ["Ga", 0.7318, 0.3414, 0.5035], ["O", 0.0005, 0.1321, 0.1251], ["B", 0.1452, 0.0323, 0.788], ["O", 0.9201, 0.883, 0.7493], ["O", 0.3982, 0.6226, 0.886], ["O", 0.8206, 0.1803, 0.1853], ["B", 0.518, 0.0714, 0.9289], ["O", 0.0166, 0.7394, 0.8275], ["O", 0.2387, 0.0354, 0.0449], ["B", 0.6442, 0.1764, 0.6955], ["O", 0.3433, 0.6893, 0.4737], ["O", 0.5822, 0.4471, 0.7914], ["O", 0.473, 0.6436, 0.0688], ["O", 0.0014, 0.9545, 0.5546], ["B", 0.3834, 0.645, 0.9979], ["Ga", 0.3275, 0.0616, 0.9134], ["O", 0.2759, 0.6699, 0.037], ["O", 0.414, 0.3983, 0.6337], ["O", 0.2695, 0.5108, 0.7038], ["B", 0.9391, 0.0587, 0.5288], ["Ga", 0.5519, 0.7788, 0.6071], ["O", 0.8181, 0.5864, 0.1125], ["O", 0.1532, 0.2548, 0.9904], ["B", 0.8732, 0.3352, 0.8648], ["O", 0.4134, 0.2418, 0.4442], ["Ga", 0.2205, 0.1842, 0.113], ["Ga", 0.1329, 0.7073, 0.945], ["O", 0.8103, 0.1013, 0.8708], ["O", 0.448, 0.0568, 0.2238], ["Ga", 0.7307, 0.2663, 0.2669], ["O", 0.9108, 0.6167, 0.279], ["Ga", 0.5389, 0.6031, 0.8354], ["O", 0.7886, 0.3937, 0.9208], ["B", 0.4705, 0.7025, 0.17], ["O", 0.652, 0.0629, 0.6892], ["B", 0.2112, 0.9165, 0.0562], ["Ga", 0.4984, 0.3215, 0.87], ["O", 0.5022, 0.4905, 0.4621], ["O", 0.6556, 0.2178, 0.8058], ["O", 0.5569, 0.222, 0.1729], ["O", 0.9125, 0.0173, 0.2654], ["O", 0.8018, 0.5925, 0.7847], ["O", 0.1665, 0.1852, 0.361], ["O", 0.3481, 0.8584, 0.367], ["Ga", 0.4869, 0.632, 0.4029], ["B", 0.8431, 0.9811, 0.3546], ["O", 0.946, 0.4139, 0.1078], ["O", 0.3652, 0.219, 0.1323], ["O", 0.6836, 0.3677, 0.153], ["B", 0.108, 0.9341, 0.5184], ["Ga", 0.1054, 0.2306, 0.8457], ["O", 0.7757, 0.8921, 0.3395], ["O", 0.5423, 0.6349, 0.6786], ["O", 0.0218, 0.1448, 0.4906], ["Ga", 0.7336, 0.7576, 0.3954], ["Ga", 0.5453, 0.4901, 0.6166], ["O", 0.4841, 0.8151, 0.1702], ["B", 0.9103, 0.1072, 0.1936], ["B", 0.7582, 0.6698, 0.8582], ["B", 0.5861, 0.3137, 0.1055], ["O", 0.3602, 0.373, 0.8254], ["O", 0.8571, 0.6886, 0.4611], ["O", 0.8581, 0.3404, 0.7485], ["O", 0.1357, 0.2887, 0.1989], ["Ga", 0.0854, 0.8135, 0.705], ["O", 0.2148, 0.7061, 0.3261], ["O", 0.2473, 0.4405, 0.422], ["B", 0.7017, 0.1278, 0.8759], ["Ga", 0.8982, 0.0336, 0.769], ["O", 0.6998, 0.4586, 0.5974], ["B", 0.2138, 0.5923, 0.7644], ["Ga", 0.1955, 0.6961, 0.1693], ["O", 0.5935, 0.7257, 0.4629], ["O", 0.6559, 0.663, 0.9075], ["O", 0.2059, 0.6981, 0.7071], ["Ga", 0.964, 0.2592, 0.6405], ["O", 0.4528, 0.9782, 0.9395], ["O", 0.5469, 0.3551, 0.0104], ["O", 0.0947, 0.2881, 0.7065], ["O", 0.6571, 0.2516, 0.3998], ["O", 0.6307, 0.0758, 0.9488], ["O", 0.1715, 0.934, 0.7439], ["O", 0.4407, 0.6376, 0.2615], ["O", 0.1408, 0.544, 0.2144], ["B", 0.3029, 0.7573, 0.3826], ["B", 0.1095, 0.2715, 0.3095], ["B", 0.3432, 0.4254, 0.7263], ["O", 0.8477, 0.0404, 0.4547], ["Ga", 0.2994, 0.7722, 0.604], ["O", 0.6245, 0.2457, 0.6068], ["O", 0.056, 0.6888, 0.0816], ["O", 0.421, 0.842, 0.6506], ["O", 0.0303, 0.5872, 0.4402], ["O", 0.2419, 0.8677, 0.157], ["O", 0.8947, 0.1147, 0.6362], ["O", 0.0422, 0.0761, 0.8199], ["B", 0.1189, 0.1137, 0.4373], ["B", 0.8033, 0.6253, 0.2223], ["O", 0.7115, 0.664, 0.2703], ["O", 0.1671, 0.0096, 0.4542], ["B", 0.4514, 0.1608, 0.1782], ["Ga", 0.7418, 0.456, 0.7554], ["Ga", 0.3759, 0.3853, 0.4729], ["Ga", 0.5414, 0.1743, 0.4787], ["Ga", 0.387, 0.9162, 0.2295], ["Ga", 0.1622, 0.5508, 0.3693], ["O", 0.2298, 0.1125, 0.8093], ["O", 0.8236, 0.3757, 0.3492]]}, "structure_after_r2scan": {"lattice_angstrom": [[11.934, -0.005, 0.24], [-0.005, 11.194, 0.096], [0.24, 0.096, 12.174]], "sites_fractional": [["O", 0.9636, 0.299, 0.9065], ["O", 0.6669, 0.8653, 0.6203], ["Ga", 0.7983, 0.4578, 0.0623], ["O", 0.1409, 0.8154, 0.565], ["Ga", 1.0, 0.5591, 0.1608], ["O", 0.897, 0.3366, 0.514], ["O", 0.5807, 0.0209, 0.5177], ["B", 0.9243, 0.6323, 0.4003], ["B", 0.9208, 0.3431, 0.3992], ["O", 0.1897, 0.8661, 0.9652], ["O", 0.0199, 0.3281, 0.3442], ["O", 0.8239, 0.7669, 0.8995], ["Ga", 0.0119, 0.2769, 0.0611], ["B", 0.9201, 0.792, 0.8442], ["O", 0.4604, 0.1507, 0.9025], ["B", 0.6451, 0.9818, 0.6002], ["O", 0.167, 0.5671, 0.8775], ["Ga", 0.7338, 0.3456, 0.4968], ["O", 0.9768, 0.1291, 0.1152], ["B", 0.1502, 0.0374, 0.7848], ["O", 0.9283, 0.8748, 0.7567], ["O", 0.399, 0.6183, 0.8945], ["O", 0.7946, 0.1703, 0.1843], ["B", 0.5179, 0.0413, 0.9137], ["O", 0.023, 0.7396, 0.8545], ["O", 0.2538, 0.0438, 0.0404], ["B", 0.6547, 0.175, 0.6928], ["O", 0.3371, 0.6866, 0.4743], ["O", 0.5904, 0.4474, 0.7843], ["O", 0.4732, 0.621, 0.0731], ["O", 0.9933, 0.9496, 0.5608], ["B", 0.3861, 0.632, 0.0049], ["Ga", 0.329, 0.0484, 0.8996], ["O", 0.2794, 0.6579, 0.048], ["O", 0.4143, 0.382, 0.6415], ["O", 0.2705, 0.4945, 0.7185], ["B", 0.941, 0.0642, 0.5365], ["Ga", 0.5396, 0.782, 0.6017], ["O", 0.8235, 0.6053, 0.117], ["O", 0.1517, 0.2635, 0.9808], ["B", 0.8777, 0.3568, 0.8604], ["O", 0.4067, 0.2275, 0.4595], ["Ga", 0.2338, 0.2034, 0.0952], ["Ga", 0.1444, 0.7034, 0.9573], ["O", 0.8128, 0.1011, 0.8701], ["O", 0.4428, 0.0633, 0.2118], ["Ga", 0.7174, 0.2725, 0.2657], ["O", 0.9075, 0.6233, 0.2813], ["Ga", 0.535, 0.607, 0.8294], ["O", 0.7971, 0.4203, 0.9173], ["B", 0.4703, 0.6862, 0.1697], ["O", 0.6812, 0.0584, 0.6821], ["B", 0.2228, 0.9208, 0.0556], ["Ga", 0.516, 0.3112, 0.87], ["O", 0.495, 0.4839, 0.47], ["O", 0.6547, 0.2109, 0.8032], ["O", 0.5576, 0.2352, 0.1743], ["O", 0.9131, 0.0409, 0.2856], ["O", 0.794, 0.6213, 0.7661], ["O", 0.1602, 0.1696, 0.3427], ["O", 0.351, 0.8601, 0.3613], ["Ga", 0.4817, 0.6299, 0.4027], ["B", 0.8393, 0.9986, 0.3701], ["O", 0.9433, 0.4167, 0.1063], ["O", 0.3717, 0.2439, 0.1266], ["O", 0.6857, 0.3848, 0.1502], ["B", 0.0965, 0.9199, 0.5215], ["Ga", 0.1076, 0.2464, 0.8385], ["O", 0.7656, 0.9122, 0.3506], ["O", 0.5231, 0.634, 0.6768], ["O", 0.0287, 0.1468, 0.4914], ["Ga", 0.7262, 0.7654, 0.3998], ["Ga", 0.5428, 0.4826, 0.6175], ["O", 0.4782, 0.8062, 0.1628], ["B", 0.8941, 0.1112, 0.1946], ["B", 0.7509, 0.6877, 0.8516], ["B", 0.5951, 0.3249, 0.1015], ["O", 0.3763, 0.3628, 0.8344], ["O", 0.8459, 0.6889, 0.4604], ["O", 0.8628, 0.3597, 0.7461], ["O", 0.1293, 0.2818, 0.1853], ["Ga", 0.0848, 0.8067, 0.7193], ["O", 0.2133, 0.705, 0.3311], ["O", 0.2387, 0.4354, 0.4394], ["B", 0.7024, 0.1117, 0.8685], ["Ga", 0.9067, 0.0362, 0.7701], ["O", 0.6995, 0.4693, 0.5881], ["B", 0.2161, 0.5806, 0.7782], ["Ga", 0.1978, 0.6939, 0.1771], ["O", 0.583, 0.73, 0.4602], ["O", 0.6457, 0.6809, 0.8945], ["O", 0.207, 0.6906, 0.7194], ["Ga", 0.9702, 0.2787, 0.6369], ["O", 0.4477, 0.9465, 0.9099], ["O", 0.5691, 0.3537, 0.0008], ["O", 0.0987, 0.3045, 0.7006], ["O", 0.6479, 0.2587, 0.4015], ["O", 0.6306, 0.0385, 0.9254], ["O", 0.175, 0.9342, 0.7399], ["O", 0.4461, 0.6199, 0.2637], ["O", 0.1368, 0.5368, 0.2252], ["B", 0.2998, 0.7575, 0.3847], ["B", 0.1033, 0.2603, 0.2936], ["B", 0.3504, 0.4105, 0.737], ["O", 0.8455, 0.0516, 0.4714], ["Ga", 0.2913, 0.7673, 0.6051], ["O", 0.6265, 0.2485, 0.6091], ["O", 0.0643, 0.694, 0.0919], ["O", 0.4085, 0.8527, 0.6374], ["O", 0.0165, 0.5787, 0.4384], ["O", 0.2422, 0.8701, 0.1567], ["O", 0.9051, 0.125, 0.6422], ["O", 0.0471, 0.0825, 0.8182], ["B", 0.1154, 0.103, 0.4284], ["B", 0.8034, 0.6385, 0.2245], ["O", 0.71, 0.6757, 0.2731], ["O", 0.1558, 0.9897, 0.4465], ["B", 0.4514, 0.175, 0.1716], ["Ga", 0.7448, 0.4743, 0.7376], ["Ga", 0.3667, 0.3786, 0.4874], ["Ga", 0.5403, 0.1714, 0.4879], ["Ga", 0.3854, 0.9152, 0.2231], ["Ga", 0.154, 0.5438, 0.3758], ["O", 0.2348, 0.1192, 0.8063], ["O", 0.8224, 0.3714, 0.3493]]}, "run_times": ["r²SCAN and HSE06 on the channel's crystal in our DFT code (4 atoms): 11 s on 16 vCPUs (Intel Xeon).", "melt, quench and vibrations of the glass with PET-MAD, 6 runs (125 atoms): 2,624 to 2,868 s each on 4 vCPUs (AMD EPYC).", "r²SCAN relaxation of the glass in our DFT code, 6 runs (125 atoms): 252 to 735 s each on 16 vCPUs (AMD EPYC).", "levels of the glass in our DFT code, once with HSE06 and twice with dielectric-dependent PBE0, 6 runs (125 atoms): 274 to 539 s each on 16 vCPUs (AMD EPYC, Intel Xeon).", "melt and quench of the insulator on the channel with PET-MAD, 10 runs (312 atoms): 1,412 to 2,368 s each on 16 vCPUs (AMD EPYC).", "r²SCAN relaxation of the stack in our DFT code, 10 runs (402 atoms): 424 to 1,030 s each on 16 vCPUs (Intel Xeon)."]}